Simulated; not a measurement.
{"series": "Monolayers with Te on the site of a cation", "what_changes": "the host", "about": "These values are gathered from the members' own records, and the series may have further members that aren't given here. A pair of members is compared in the methods that have both. The methods disagree on it if two put it in opposite orders, each by more than any stated margin, and it's otherwise too close to tell if one is within that margin. Signs are counted likewise. A percentage is null where the mean size is within the margin. Agreement between methods doesn't show that they're right.", "quantities": [{"quantity": "the neutral defect's formation energy, with every element from its own phase, in eV", "methods_and_checks": ["Plane-wave DFT, of single defects or pairs in free-standing monolayers, in cells of 72 to 252 sites at Γ, with no spin–orbit coupling. Each charge's lowest shape and spin was searched for, and charged cells are corrected to a lone defect. HSE06, r²SCAN+rVV10 and rev-vdW-DF2 are relaxed on their own lattices. The screened hybrid, whose exact exchange follows the sheet's screening, is a single point on HSE06's structure. X_Y is X on a site of Y, v a vacancy, ad an adatom and i an interstitial. The levels missed their lab check, by about 15% of the gap against 12 that were measured on substrates, and ordered those no better than chance. HSE06's type of doping was right in 24 of 26 cases. No formation energy was checked against a measurement."], "members": [{"member": "Te_Mo in MoTe₂", "note": "At the charge 0, r²SCAN+rVV10 has another shape or spin than HSE06, and rev-vdW-DF2 starts from that.", "HSE06": 4.23, "r²SCAN+rVV10": 3.93, "rev-vdW-DF2": 3.75}, {"member": "Te_Ga in GaTe", "HSE06": 2.44, "r²SCAN+rVV10": 2.39, "rev-vdW-DF2": 2.18}, {"member": "Te_W in WTe₂", "HSE06": 3.78, "r²SCAN+rVV10": 3.43, "rev-vdW-DF2": 3.26}], "agreement": {"margin": 0.1, "all methods": {"on_each_member's_sign": {"agree": 3, "disagree": 0}, "on_each_pair's_order": {"agree": 3, "disagree": 0}}, "r²SCAN+rVV10 against HSE06": {"on_each_member's_sign": {"agree": 3, "disagree": 0}, "on_each_pair's_order": {"agree": 3, "disagree": 0}, "mean_difference": -0.233, "mean_absolute_difference_as_percent_of_the_mean_size": 6.7, "mean_absolute_difference_in_changes_between_members_as_percent_of_their_mean_size": 16.8}, "rev-vdW-DF2 against HSE06": {"on_each_member's_sign": {"agree": 3, "disagree": 0}, "on_each_pair's_order": {"agree": 3, "disagree": 0}, "mean_difference": -0.42, "mean_absolute_difference_as_percent_of_the_mean_size": 12.1, "mean_absolute_difference_in_changes_between_members_as_percent_of_their_mean_size": 14.5}}}, {"quantity": "the (+1/0) level, in eV above the middle of each method's own gap", "methods_and_checks": ["Plane-wave DFT, of single defects or pairs in free-standing monolayers, in cells of 72 to 252 sites at Γ, with no spin–orbit coupling. Each charge's lowest shape and spin was searched for, and charged cells are corrected to a lone defect. HSE06, r²SCAN+rVV10 and rev-vdW-DF2 are relaxed on their own lattices. The screened hybrid, whose exact exchange follows the sheet's screening, is a single point on HSE06's structure. X_Y is X on a site of Y, v a vacancy, ad an adatom and i an interstitial. The levels missed their lab check, by about 15% of the gap against 12 that were measured on substrates, and ordered those no better than chance. HSE06's type of doping was right in 24 of 26 cases. No formation energy was checked against a measurement."], "members": [{"member": "Te_Mo in MoTe₂", "note": "HSE06's gap is 1.57 eV. At the charge +1, r²SCAN+rVV10 has another shape or spin than HSE06, and rev-vdW-DF2 starts from that. At the charge 0, r²SCAN+rVV10 has another shape or spin than HSE06, and rev-vdW-DF2 starts from that.", "HSE06": -0.55, "screened hybrid": -0.54, "r²SCAN+rVV10": -0.54, "rev-vdW-DF2": -0.59}, {"member": "Te_Ga in GaTe", "note": "HSE06's gap is 2.17 eV.", "HSE06": -0.67, "screened hybrid": -0.71, "r²SCAN+rVV10": -0.65, "rev-vdW-DF2": -0.41}, {"member": "Te_W in WTe₂", "note": "HSE06's gap is 1.53 eV.", "HSE06": -0.64, "screened hybrid": -0.61, "r²SCAN+rVV10": -0.56, "rev-vdW-DF2": -0.58}], "agreement": {"margin": 0.1, "all methods": {"on_each_member's_sign": {"agree": 3, "disagree": 0}, "on_each_pair's_order": {"agree": 0, "disagree": 1, "too_close_to_tell": 2}}, "screened hybrid against HSE06": {"on_each_member's_sign": {"agree": 3, "disagree": 0}, "on_each_pair's_order": {"agree": 1, "disagree": 0, "too_close_to_tell": 2}, "mean_difference": 0.0, "mean_absolute_difference_as_percent_of_the_mean_size": 4.3, "mean_absolute_difference_in_changes_between_members_as_percent_of_their_mean_size": null}, "r²SCAN+rVV10 against HSE06": {"on_each_member's_sign": {"agree": 3, "disagree": 0}, "on_each_pair's_order": {"agree": 1, "disagree": 0, "too_close_to_tell": 2}, "mean_difference": 0.0367, "mean_absolute_difference_as_percent_of_the_mean_size": 5.9, "mean_absolute_difference_in_changes_between_members_as_percent_of_their_mean_size": null}, "rev-vdW-DF2 against HSE06": {"on_each_member's_sign": {"agree": 3, "disagree": 0}, "on_each_pair's_order": {"agree": 0, "disagree": 1, "too_close_to_tell": 2}, "mean_difference": 0.0933, "mean_absolute_difference_as_percent_of_the_mean_size": 19.4, "mean_absolute_difference_in_changes_between_members_as_percent_of_their_mean_size": null}}}, {"quantity": "the (0/-1) level, in eV above the middle of each method's own gap", "methods_and_checks": ["Plane-wave DFT, of single defects or pairs in free-standing monolayers, in cells of 72 to 252 sites at Γ, with no spin–orbit coupling. Each charge's lowest shape and spin was searched for, and charged cells are corrected to a lone defect. HSE06, r²SCAN+rVV10 and rev-vdW-DF2 are relaxed on their own lattices. The screened hybrid, whose exact exchange follows the sheet's screening, is a single point on HSE06's structure. X_Y is X on a site of Y, v a vacancy, ad an adatom and i an interstitial. The levels missed their lab check, by about 15% of the gap against 12 that were measured on substrates, and ordered those no better than chance. HSE06's type of doping was right in 24 of 26 cases. No formation energy was checked against a measurement."], "members": [{"member": "Te_Mo in MoTe₂", "note": "HSE06's gap is 1.57 eV. At the charge 0, r²SCAN+rVV10 has another shape or spin than HSE06, and rev-vdW-DF2 starts from that.", "HSE06": 0.04, "screened hybrid": 0.12, "r²SCAN+rVV10": 0.15, "rev-vdW-DF2": 0.2}, {"member": "Te_Ga in GaTe", "note": "HSE06's gap is 2.17 eV.", "HSE06": 0.0, "screened hybrid": 0.04, "r²SCAN+rVV10": 0.05, "rev-vdW-DF2": 0.12}, {"member": "Te_W in WTe₂", "note": "HSE06's gap is 1.53 eV.", "HSE06": 0.14, "screened hybrid": 0.17, "r²SCAN+rVV10": 0.19, "rev-vdW-DF2": 0.22}], "agreement": {"margin": 0.1, "all methods": {"on_each_member's_sign": {"agree": 1, "disagree": 0, "too_close_to_tell": 2}, "on_each_pair's_order": {"agree": 0, "disagree": 0, "too_close_to_tell": 3}}, "screened hybrid against HSE06": {"on_each_member's_sign": {"agree": 1, "disagree": 0, "too_close_to_tell": 2}, "on_each_pair's_order": {"agree": 1, "disagree": 0, "too_close_to_tell": 2}, "mean_difference": 0.05, "mean_absolute_difference_as_percent_of_the_mean_size": null, "mean_absolute_difference_in_changes_between_members_as_percent_of_their_mean_size": null}, "r²SCAN+rVV10 against HSE06": {"on_each_member's_sign": {"agree": 1, "disagree": 0, "too_close_to_tell": 2}, "on_each_pair's_order": {"agree": 1, "disagree": 0, "too_close_to_tell": 2}, "mean_difference": 0.07, "mean_absolute_difference_as_percent_of_the_mean_size": null, "mean_absolute_difference_in_changes_between_members_as_percent_of_their_mean_size": null}, "rev-vdW-DF2 against HSE06": {"on_each_member's_sign": {"agree": 1, "disagree": 0, "too_close_to_tell": 2}, "on_each_pair's_order": {"agree": 0, "disagree": 0, "too_close_to_tell": 3}, "mean_difference": 0.12, "mean_absolute_difference_as_percent_of_the_mean_size": null, "mean_absolute_difference_in_changes_between_members_as_percent_of_their_mean_size": null}}}]}